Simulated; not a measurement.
{"formula": "PtN2", "space_group": "Pa-3", "property": "point defect", "of": {"defect": "N vacancy"}, "method": {"name": "DD-RSH-CAM supercell at one k-point, with the atoms held where r²SCAN left them after a search in PBEsol, and corrected for its size, with a higher spin's energy counted from its closed shell's by a second code", "program": "VASP 6.6.1, with our DFT code for the band gap and the permittivities, our DFT code for the step to the valence-band top, our DFT code for the energy of a higher spin against its closed shell, and pydefect 0.10.1 for the correction", "known_error": "Seven anion vacancies' levels were 0.2 eV from measured ones on average. Any check of this hybrid's levels against measurement, here or in the notes, used r²SCAN's step from the supercell's highest filled level to the valence-band top. None was repeated with the hybrid's own step, which is used here. That step is calculated in our DFT code, and is taken to be the same in VASP. None of those checks against measurement had a state whose energy was counted from its closed shell's by a second code, as one is here."}, "notes": ["This method has missed carriers that trap themselves on low-spin Co in its oxides, so it may miss one on Pt here, and a level near a band edge may in truth be deeper.", "The remaining notes are on the crystal's structure and ground state.", "The gap in r²SCAN is typically 20 to 30% too narrow, by our tests."], "caution": "Some of these results are doubtful; see the notes after them.", "values": {"host_band_gap_eV": 2.06, "stable_charges": [1, 0, -1, -2], "transition_levels": [{"charges": "+1/0", "above_valence_band_eV": 0.54, "below_conduction_band_eV": 1.52}, {"charges": "0/-1", "above_valence_band_eV": 1.11, "below_conduction_band_eV": 0.95}, {"charges": "-1/-2", "above_valence_band_eV": null, "below_conduction_band_eV": null}]}, "structure": {"cell": {"a": 4.82}, "sites": [["Pt", "4a", 0, 0, 0], ["N", "8c", 0.4151, 0.4151, 0.4151]], "relaxed_in": "r²SCAN", "starting_structure": "a calculated one from the Open Quantum Materials Database"}, "ground_state": {"method": "r²SCAN", "program": "our DFT code", "energy_above_hull_meV_per_atom": 359, "magnetic_order": "none"}, "notes_on_the_results": {"notes": ["Charges from +3 to −3 were calculated, in a supercell of 96 atoms whose images lie 9.6 Å apart. There, at one mean-value k-point, away from Γ, VASP relaxed 13 defect structures with PBEsol, and then, with r²SCAN, the best at each charge that the defect held. A relaxation stops, often at its first step in the second functional, once it is predicted to gain under 4 meV more in the first or 8 meV in the second, and that gain is counted. One that runs out of steps may have up to 50 meV left. The size correction (after Kumagai and Oba) uses a static permittivity of 19.2.", "VASP then ran DD-RSH-CAM on four of the defect's structures and on the perfect cell, with the atoms held. Those are the states that were stable in r²SCAN or might become so, and the hybrid hasn't tested any other charge. The valence-band top is the perfect cell's highest level, moved by DD-RSH-CAM's own step from its k-point to the true top, and the gap of 2.1 eV is DD-RSH-CAM's by our DFT code. These values leave out spin–orbit coupling, which narrows the ground state's gap by 0.02 eV. The step from the perfect cell's highest filled level to the valence-band top is 0.51 eV, by two DD-RSH-CAM runs in our DFT code on r²SCAN's structures: the perfect supercell at its one k-point, and the crystal's own cell on a k-mesh. Having only one k-point shifts that level, usually downwards through the exact exchange, and counting the step from it cancels that error. DD-RSH-CAM's share of exact exchange falls from 100% at short range to 6% at long range, which is the inverse of the crystal's electronic permittivity, and is half way between at 0.3 Å. Where a band edge is made of d levels whose shell isn't full, DD-RSH-CAM's gap can be far too wide: by 1 to 3 eV in the monoxides from MnO to NiO (Liu et al., 2020, J. Phys.: Condens. Matter 32, 015502). In our tests it is 0.7 eV too wide in TiO₂, whose shell is empty, and in LiCoO₂, whose cobalt has no moment, it is 6.5 eV where HSE06 gives 4.2.", "A carrier that is widely spread in r²SCAN isn't shown to be localised in the hybrid. In so small a cell its exchange with itself and the size correction then make its level too deep, so that isn't settled.", "As the Fermi level rises through the gap, the defect's charge goes from +1 to 0, then −1, then −2. (+1/0) lies 0.54 eV above the valence-band top and 1.52 eV below the conduction-band bottom. (0/−1) lies 1.11 eV above the valence-band top and 0.95 eV below the conduction-band bottom. (−1/−2) isn't settled, and came out 1.35 eV above the valence-band top and 0.71 eV below the conduction-band bottom.", "Counting from the valence-band top, the study from r²SCAN's energies, in HSE06's gap of 2.4 eV, has (+1/0) at 0.78 eV; (0/−1) at 1.35 eV; (−1/−2) at 2.20 eV. That puts (+1/0) 1.67 eV, (0/−1) 1.10 eV and (−1/−2) 0.24 eV below HSE06's conduction-band bottom. Not all of that study's levels are settled.", "At a charge of +1, its nearest N (at first 1.42 Å away) moves about 0.15 Å inwards. At a charge of 0, with one unpaired electron and 42% of the atoms' spin on one N, its nearest N (at first 1.42 Å away) moves by under 0.05 Å on average. At a charge of −1, with two unpaired electrons and 66% of the atoms' spin on two Pt and two N, its nearest N (at first 1.42 Å away) moves about 0.05 Å outwards. At a charge of −2, with one unpaired electron and 80% of the atoms' spin on three Pt and three N, its nearest N (at first 1.42 Å away) moves by under 0.05 Å on average.", "Where a closed shell's last filled and first empty orbitals lay close in energy and were at least partly localised, our DFT code relaxed it in r²SCAN both without spin and as a triplet. For the charge of −1, where they lay 0.44 eV apart, the triplet lies 0.09 eV higher than the closed shell. So the spin at −1 is unsure in r²SCAN. Our DFT code then ran DD-RSH-CAM on both spins, each held at its own structure in r²SCAN. The higher spin's energy is VASP's for the closed shell plus our DFT code's difference, and its atoms' spins are our DFT code's, by Hirshfeld's partition. In DD-RSH-CAM the triplet at −1 is 0.03 eV lower than the closed shell, and takes its place. That is too near for DD-RSH-CAM to settle the spin. No state with opposed spins and no net moment was sought.", "Each charge's spin was chosen at a k-point that splits degenerate levels, and in PBEsol unless another came close there or a triplet was run as above, so a higher one may be the true one.", "The remaining notes are on the crystal's structure and ground state.", "Learned potentials relaxed some other structures of this formula and put them higher, and DFT didn't calculate them, so one may still be lower."]}, "run_times": {"this_property": ["Our DFT code, r²SCAN DFPT permittivity and Born charges with their ground state (12 atoms, 128 k-points, 432-point k-mesh for the density and further k-points of its own for the field's response): 38 s on 4 vCPUs (AMD EPYC).", "Our DFT code, RPA@r²SCAN dielectric matrix at one q-point with its ground state (12 atoms, 4 k-points, 1,005 empty bands, 150 eV screening cutoff): 5 s on 16 vCPUs (AMD EPYC).", "Our DFT code, DD-RSH-CAM single point (12 atoms, 5×5×5 k-mesh): 16 s on 16 vCPUs (AMD EPYC).", "Our DFT code, DD-RSH-CAM's screened stand-in single point with band energies (12 atoms, 5×5×5 k-mesh, bands at 2 k-points): 32 s on 16 vCPUs (AMD EPYC).", "Our DFT code, r²SCAN single point (12 atoms, 5×5×5 k-mesh): 3 s on 4 vCPUs (AMD EPYC 9R45).", "Our DFT code, HSE06 single point with band energies (12 atoms, 5×5×5 k-mesh, bands at 2 k-points): 32 s on 16 vCPUs (AMD EPYC).", "Our DFT code, r²SCAN single point with band energies (12 atoms, 250 k-points, bands at 4 k-points): 4 s on 4 vCPUs (AMD EPYC 9R45).", "Our DFT code, r²SCAN DFPT Γ-point phonons, permittivity and Born charges with their ground state (12 atoms, 128 k-points, 432-point k-mesh for the density and further k-points of its own for the field's response): 42 s on 4 vCPUs (AMD EPYC 9R45).", "pydefect, finite-size charge corrections, 20 runs: 2 to 4 s each on 4 vCPUs, summing to 50 s.", "Our DFT code, r²SCAN relaxation of a supercell's atoms, to compare its spins, 2 runs (95 atoms, 1 k-point): 4.0 min (3 steps) and 13 min (spin-polarised, 5 steps) on 4 vCPUs (Intel Xeon).", "Our DFT code, DD-RSH-CAM single point of a supercell, to compare its spins, 2 runs (95 atoms, 1 k-point): 4.0 min and 11 min (spin-polarised) on 4 vCPUs (Intel Xeon).", "Our DFT code, DD-RSH-CAM single point of the perfect supercell for the step to the valence-band top (96 atoms, 1 k-point): 38 s on 16 vCPUs (Intel Xeon).", "Our DFT code, DD-RSH-CAM single point with band edges for the step to the valence-band top (12 atoms, 125 k-points): 30 s on 16 vCPUs (Intel Xeon).", "Its runs, timed or not, include those on the perfect crystal, and the semilocal search for the defect's structures."]}}